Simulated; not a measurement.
{"formula": "Cs", "space_group": "Im-3m", "property": "relaxed structure and ground state", "method": {"name": "PBE0", "program": "dft", "in_general": "The crystal is relaxed with density functional theory in a plane-wave PAW code, using PBE0, a hybrid functional with a quarter of exact exchange, with spin. DFT starts from a learned potential's guess (PET-MAD or PET-OMat) where that lies near the starting structure, and from the starting structure too where the guess goes far. A few collinear magnetic orders are tried wherever a moment survives, and the relaxation keeps the starting symmetry unless such an order lowers it. All this is at 0 K, for perfectly ordered crystals, without zero-point energy, spin–orbit coupling, a Hubbard U or long-range dispersion forces. Here r²SCAN relaxes each crystal first and searches its magnetic orders. PBE0 then relaxes it again on a coarser k-mesh, and its energy is corrected to the usual mesh by the change that r²SCAN shows between the two. In HSE06, where we tested it, that leaves an error of about 2 meV per atom in an insulator, and up to 20 in a metal. Where both functionals give a crystal no moments and a gap of over 0.15 eV, and r²SCAN shows that the coarser mesh displaces its structure, that is corrected in the same way."}, "notes": ["PBE0 began from r²SCAN's result, and ran on a coarser k-mesh. Its energy is corrected to the usual mesh by the change that r²SCAN shows between the two, which in a metal leaves it uncertain by 5 to 20 meV per atom."], "values": {"volume_Å3_per_atom": 122.07, "density_g_per_cm3": 1.81, "formation_energy_eV_per_atom": 0.0, "band_gap_eV": 0.0, "magnetic_order": "none"}, "structure": {"cell": {"a": 6.25}, "sites": [["Cs", "2a", 0, 0, 0]], "relaxed_in": "PBE0", "starting_structure": "a measured one from the Crystallography Open Database", "before_relaxation": {"space_group": "Im-3m", "cell": {"a": 6.067}, "sites": [["Cs", "2a", 0, 0, 0]]}}, "measured": ["Measured at 78 K: a = 6.067 Å (Barrett, Acta Crystallographica, 1956; COD 9011011). The relaxed volume is 9.3% larger."], "notes_on_the_results": {"notes": ["Relaxed Cs: space group Im-3m, 1 atom in the primitive cell, 122.07 Å³ per atom, 1.81 g/cm³", "Neighbours: Cs has 8 Cs at 5.41 Å [cube].", "Formation energy: 0.000 eV per atom, from bcc Cs (space group Im-3m).", "Magnetism: no moments.", "r²SCAN had relaxed the crystal to 123.58 Å³ per atom.", "Band gap (PBE0): none, so it is a metal."]}, "run_times": {"this_calculation": ["r²SCAN single point, 3 runs (1 atom): from 4 s (5×5×5 k-mesh, spin-polarised) to 5 s (12×12×12 k-mesh) on 4 vCPUs (AMD EPYC), summing to 13 s.", "r²SCAN relaxation, 3 runs (1 atom): from 6 s (12×12×12 k-mesh, 2 steps) to 23 s (10×10×10 k-mesh, spin-polarised, 6 steps) on 4 vCPUs (AMD EPYC), summing to 51 s.", "PBE0 relaxation (1 atom, 7×7×7 k-mesh, 4 steps): 55 s on 16 vCPUs (AMD EPYC).", "Together these used 19 vCPU-minutes."]}}